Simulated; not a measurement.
{"formula": "TiNb4Rh5", "space_group": "P4/mmm", "property": "Bader charges", "method": {"name": "r²SCAN, with Bader's analysis of the density", "program": "our DFT code", "known_error": "In our tests on over 100 crystals, our DFT code's and VASP's mean charges of an element differed by 0.01 e in the median, and by about 0.3 e at most, in perchlorates, where our DFT code's match a calculation with all the electrons."}, "notes": ["Sites are numbered by element in the order of the structure's list, and are given only where an element's atoms differ by 0.05 e or more.", "A Bader charge is not an oxidation state: in a salt it's usually smaller, and in an alloy it also counts how the atoms share the space.", "Our own script averages the atoms' charges, and gives any maximum of the density on a bond between two like atoms of a non-metal or metalloid to those atoms.", "Electrons between the atoms, as in an electride, count as an atom's unless the density has a maximum there."], "values": {"mean_charges_e": {"Ti": 1.46, "Nb": 1.03, "Rh": -1.12}, "charges_of_unlike_sites_e": {"Rh1": -1.04, "Rh2": -1.22, "Rh3": -1.05}, "mean_basin_volumes_Å3": {"Ti": 8.8, "Nb": 13.8, "Rh": 18.1}}, "structure": {"cell": {"a": 2.873, "c": 18.718}, "sites": [["Ti", "1a", 0, 0, 0], ["Nb", "2g", 0, 0, 0.1938], ["Nb", "2g", 0, 0, 0.3978], ["Rh", "1d", 0.5, 0.5, 0.5], ["Rh", "2h", 0.5, 0.5, 0.087], ["Rh", "2h", 0.5, 0.5, 0.2961]], "relaxed_in": "r²SCAN", "starting_structure": "a calculated one from the Alexandria database"}, "ground_state": {"method": "r²SCAN", "program": "our DFT code", "energy_above_hull_meV_per_atom": 23, "magnetic_order": "none"}, "run_times": {"this_property": ["Our DFT code, r²SCAN single point with Bader charges (10 atoms, 576 k-points): 24 s on 4 vCPUs (AMD EPYC)."]}}